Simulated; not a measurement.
{"formula": "Co4As3P", "space_group": "Pm", "property": "electric field gradients and quadrupole couplings", "method": {"name": "r²SCAN", "program": "dft", "known_error": "In our tests on 74 crystals, none a known magnet or with a U, 83 quadrupole couplings lay typically 10% from the measured ones, but small ones can be far off, and in four salts with nearly degenerate d orbitals Fe's Mössbauer splittings were mostly 1.6 to 3 times too large."}, "notes": ["The gradients are for atoms at rest. Vzz is the tensor's principal value of largest size. A coupling is the size of eQVzz/h, for the isotope's tabulated quadrupole moment Q (Stone, IAEA, INDC(NDS)-0833, 2021). A site's number counts its element's sites in the structure's order.", "The gradients are those of the magnetic state, whose order, uneven filling of the orbitals or slight distortion can give a site a gradient or an asymmetry that the structure's symmetry forbids. Where it makes a site's atoms differ, the largest is given. An NQR line leaves out the hyperfine field of that order, which would split it.", "The remaining notes are on the crystal's structure and ground state.", "r²SCAN puts the magnetic metals Cr, Fe and Co too low in energy beside many of their compounds, so one that has been made can seem unstable, most of all where that element is among its competing phases.", "r²SCAN can give a metal moments that are too large, or that the real one lacks, and can choose the wrong order."], "caution": "Some of these results are doubtful; see the notes after them.", "values": {"sites": {"Co1": {"Vzz_1e21_V_per_m2": 0.76, "asymmetry": 0.24, "isotope": "59Co", "quadrupole_coupling_size_MHz": 7.75, "highest_NQR_line_MHz": 1.65}, "Co2": {"Vzz_1e21_V_per_m2": -0.51, "asymmetry": 0.52, "isotope": "59Co", "quadrupole_coupling_size_MHz": 5.22, "highest_NQR_line_MHz": 1.09}, "Co3": {"Vzz_1e21_V_per_m2": 0.4, "asymmetry": 0.12, "isotope": "59Co", "quadrupole_coupling_size_MHz": 4.02, "highest_NQR_line_MHz": 0.86}, "Co4": {"Vzz_1e21_V_per_m2": -0.52, "asymmetry": 0.33, "isotope": "59Co", "quadrupole_coupling_size_MHz": 5.25, "highest_NQR_line_MHz": 1.11}, "As1": {"Vzz_1e21_V_per_m2": 10.2, "asymmetry": 0.68, "Vzz_axis": "at 89° to its shortest bond (to Co)", "isotope": "75As", "quadrupole_coupling_size_MHz": 76.5, "highest_NQR_line_MHz": 41.0}, "As2": {"Vzz_1e21_V_per_m2": 9.53, "asymmetry": 0.9, "Vzz_axis": "at 83° to its shortest bond (to Co)", "isotope": "75As", "quadrupole_coupling_size_MHz": 71.7, "highest_NQR_line_MHz": 40.4}, "As3": {"Vzz_1e21_V_per_m2": 11.8, "asymmetry": 0.68, "Vzz_axis": "at 88° to its shortest bond (to Co)", "isotope": "75As", "quadrupole_coupling_size_MHz": 88.6, "highest_NQR_line_MHz": 47.6}, "P": {"Vzz_1e21_V_per_m2": 4.78, "asymmetry": 0.72}}}, "structure": {"cell": {"a": 5.175, "b": 3.402, "c": 5.79, "beta": 90.08}, "sites": [["Co", "1a", 0, 0, 0], ["Co", "1a", 0.483, 0, 0.9156], ["Co", "1b", 0.4911, 0.5, 0.4884], ["Co", "1b", 1.0008, 0.5, 0.3891], ["As", "1a", 0.1919, 0, 0.6125], ["As", "1a", 0.6914, 0, 0.2817], ["As", "1b", 0.7871, 0.5, 0.7859], ["P", "1b", 0.2888, 0.5, 0.1144]], "relaxed_in": "r²SCAN", "starting_structure": "a calculated one from the Open Quantum Materials Database"}, "ground_state": {"method": "r²SCAN", "program": "dft", "energy_above_hull_meV_per_atom": 69, "magnetic_order": "ferromagnetic"}, "notes_on_the_results": {"notes": ["By Löwdin's projections, As1's p orbital along the axis of Vzz holds 1.12 electrons, and the two across it 1.23 each on average; As2's p orbital along the axis of Vzz holds 1.13 electrons, and the two across it 1.23 each on average; As3's p orbital along the axis of Vzz holds 1.12 electrons, and the two across it 1.24 each on average. These counts move charge from anions to cations, so they compare only between sites with like neighbours, and to about 0.03 electron. In our tests an imbalance of under 0.2 electron followed the gradient poorly.", "At Co1, Co2, Co3, Co4 and P, a coarser mesh of k-points may change the gradient by up to a quarter, or by 0.04 × 10²¹ V/m² where it is small.", "Where the asymmetry is near 1, Vzz's sign and axis say little."]}, "run_times": {"this_property": ["r²SCAN single point with electric field gradients, 2 runs (8 atoms, spin-polarised): 3.3 min (1,792 k-points) and 5.5 min (3,740 k-points) on 16 vCPUs (AMD EPYC).", "r²SCAN single point (8 atoms, 840 k-points, spin-polarised): 1.8 min on 16 vCPUs (AMD EPYC).", "Together these used 2.8 vCPU-hours."]}}